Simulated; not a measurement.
{"series": "Wet etching of Si(SiH₃)₃–H by HF₂⁻", "what_changes": "the number of explicit waters", "about": "These values are gathered from the members' own records, and the series may have further members that aren't given here. A pair of members is compared in the methods that have both. The methods disagree on it if two put it in opposite orders, each by more than any stated margin, and it's otherwise too close to tell if one is within that margin. Signs are counted likewise. A percentage is null where the mean size is within the margin. Agreement between methods doesn't show that they're right.", "quantities": [{"quantity": "the free-energy barrier at 25 °C, in kJ/mol, as the largest rise from the separate reactants, their complex or an intermediate", "methods_and_checks": ["Each cluster is a free molecule, whose name gives the bond that breaks after a dash, or as atoms 1 and 2 of its SMILES, and one step's rate isn't a film's etch rate. The functionals' values are def2-TZVPD single points by PySCF 2.15.1, in SMD water unless another continuum is named, on B3LYP-D4's structures, which a learned potential proposed, and with B3LYP-D4's vibrations. Any CCSD(T) is Psi4 1.11's DLPNO, with MP2's correction to the basis limit and ωB97M-V's solvation. The separate reactants are the cluster alone, and the etchant with its waters, each at 1 mol/L but for water, which is pure. Every method's barrier is along the path whose top is the lowest found by ωB97M-V, though it may start from a minimum beside that path, and every method's highest free energy is on that same path, which needn't be the lowest by the other methods. These calculations missed their check against measurements. ωB97M-V's barriers are 13 kJ/mol (17%) off on average for molecules in water, and order 49 of 53 clearly different pairs rightly, but its differences are about as far off as the measured ones are large. Against films' etch rates it's 27 kJ/mol (30%) off for Si, Ge and their compounds, and 44 (54%) too low for metals' oxides. It orders only 24 of 35 clear pairs of films rightly, and wrongly makes nitride faster than silica in dilute HF, and Ge slower than Si in H₂O₂.", {"for": ["no further water molecules", "1 further water molecule"], "about": "The continuum alone hydrates a small ion too weakly, so with few waters the separate reactants lie too high, by tens of kJ/mol where there are none, and the levels above them are too low. The barrier can still be much higher, with so little water to carry a proton or hydrate the group that leaves."}], "members": [{"member": "no further water molecules", "note": "Associative.", "ωB97M-V": 74.6, "PBE0-D3(BJ)": 80.6, "r²SCAN-D4": 77.3, "LC-ωPBE-D3(BJ)": 90.9, "CCSD(T)": 87.7, "ωB97M-V in C-PCM": 76.4}, {"member": "1 further water molecule", "note": "Associative. Its record lists a doubt.", "ωB97M-V": 89.4, "PBE0-D3(BJ)": 97.9, "r²SCAN-D4": 88.4, "LC-ωPBE-D3(BJ)": 97.1, "CCSD(T)": 102.3, "ωB97M-V in C-PCM": 93.8}, {"member": "3 further water molecules", "note": "Associative.", "ωB97M-V": 93.2, "PBE0-D3(BJ)": 92.4, "r²SCAN-D4": 82.2, "LC-ωPBE-D3(BJ)": 98.9, "CCSD(T)": 108.0, "ωB97M-V in C-PCM": 96.6}, {"member": "4 further water molecules", "note": "Associative.", "ωB97M-V": 95.8, "PBE0-D3(BJ)": 95.0, "r²SCAN-D4": 86.8, "LC-ωPBE-D3(BJ)": 97.6, "ωB97M-V in C-PCM": 103.3}, {"member": "6 further water molecules", "note": "Associative.", "ωB97M-V": 104.4, "PBE0-D3(BJ)": 101.1, "r²SCAN-D4": 94.6, "LC-ωPBE-D3(BJ)": 100.9, "ωB97M-V in C-PCM": 116.3}], "agreement": {"margin": 4.0, "all methods": {"on_each_member's_sign": {"agree": 5, "disagree": 0}, "on_each_pair's_order": {"agree": 4, "disagree": 1, "too_close_to_tell": 5}}, "PBE0-D3(BJ) against ωB97M-V": {"on_each_member's_sign": {"agree": 5, "disagree": 0}, "on_each_pair's_order": {"agree": 6, "disagree": 0, "too_close_to_tell": 4}, "mean_difference": 1.92, "mean_absolute_difference_as_percent_of_the_mean_size": 4.2, "mean_absolute_difference_in_changes_between_members_as_percent_of_their_mean_size": 46.1}, "r²SCAN-D4 against ωB97M-V": {"on_each_member's_sign": {"agree": 5, "disagree": 0}, "on_each_pair's_order": {"agree": 7, "disagree": 0, "too_close_to_tell": 3}, "mean_difference": -5.62, "mean_absolute_difference_as_percent_of_the_mean_size": 7.3, "mean_absolute_difference_in_changes_between_members_as_percent_of_their_mean_size": 54.8}, "LC-ωPBE-D3(BJ) against ωB97M-V": {"on_each_member's_sign": {"agree": 5, "disagree": 0}, "on_each_pair's_order": {"agree": 4, "disagree": 0, "too_close_to_tell": 6}, "mean_difference": 5.6, "mean_absolute_difference_as_percent_of_the_mean_size": 7.7, "mean_absolute_difference_in_changes_between_members_as_percent_of_their_mean_size": 68.9}, "ωB97M-V in C-PCM against ωB97M-V": {"on_each_member's_sign": {"agree": 5, "disagree": 0}, "on_each_pair's_order": {"agree": 8, "disagree": 0, "too_close_to_tell": 2}, "mean_difference": 5.8, "mean_absolute_difference_as_percent_of_the_mean_size": 6.3, "mean_absolute_difference_in_changes_between_members_as_percent_of_their_mean_size": 36.8}, "CCSD(T) against ωB97M-V": {"on_each_member's_sign": {"agree": 3, "disagree": 0}, "on_each_pair's_order": {"agree": 2, "disagree": 0, "too_close_to_tell": 1}, "mean_difference": 13.6, "mean_absolute_difference_as_percent_of_the_mean_size": 15.9, "mean_absolute_difference_in_changes_between_members_as_percent_of_their_mean_size": 10.2}}}, {"quantity": "the path's highest free energy above the separate reactants at 25 °C, in kJ/mol", "methods_and_checks": ["Each cluster is a free molecule, whose name gives the bond that breaks after a dash, or as atoms 1 and 2 of its SMILES, and one step's rate isn't a film's etch rate. The functionals' values are def2-TZVPD single points by PySCF 2.15.1, in SMD water unless another continuum is named, on B3LYP-D4's structures, which a learned potential proposed, and with B3LYP-D4's vibrations. Any CCSD(T) is Psi4 1.11's DLPNO, with MP2's correction to the basis limit and ωB97M-V's solvation. The separate reactants are the cluster alone, and the etchant with its waters, each at 1 mol/L but for water, which is pure. Every method's barrier is along the path whose top is the lowest found by ωB97M-V, though it may start from a minimum beside that path, and every method's highest free energy is on that same path, which needn't be the lowest by the other methods. These calculations missed their check against measurements. ωB97M-V's barriers are 13 kJ/mol (17%) off on average for molecules in water, and order 49 of 53 clearly different pairs rightly, but its differences are about as far off as the measured ones are large. Against films' etch rates it's 27 kJ/mol (30%) off for Si, Ge and their compounds, and 44 (54%) too low for metals' oxides. It orders only 24 of 35 clear pairs of films rightly, and wrongly makes nitride faster than silica in dilute HF, and Ge slower than Si in H₂O₂.", {"for": ["no further water molecules", "1 further water molecule"], "about": "The continuum alone hydrates a small ion too weakly, so with few waters the separate reactants lie too high, by tens of kJ/mol where there are none, and the levels above them are too low. The barrier can still be much higher, with so little water to carry a proton or hydrate the group that leaves."}], "members": [{"member": "no further water molecules", "ωB97M-V": 74.6, "PBE0-D3(BJ)": 80.6, "r²SCAN-D4": 77.3, "LC-ωPBE-D3(BJ)": 90.9, "CCSD(T)": 87.7, "ωB97M-V in C-PCM": 76.4}, {"member": "1 further water molecule", "ωB97M-V": 89.4, "PBE0-D3(BJ)": 97.9, "r²SCAN-D4": 88.4, "LC-ωPBE-D3(BJ)": 97.1, "CCSD(T)": 102.3, "ωB97M-V in C-PCM": 93.8}, {"member": "3 further water molecules", "ωB97M-V": 93.2, "PBE0-D3(BJ)": 92.4, "r²SCAN-D4": 82.2, "LC-ωPBE-D3(BJ)": 98.9, "CCSD(T)": 108.0, "ωB97M-V in C-PCM": 96.6}, {"member": "4 further water molecules", "ωB97M-V": 95.8, "PBE0-D3(BJ)": 95.0, "r²SCAN-D4": 86.8, "LC-ωPBE-D3(BJ)": 97.6, "ωB97M-V in C-PCM": 103.3}, {"member": "6 further water molecules", "ωB97M-V": 104.4, "PBE0-D3(BJ)": 101.1, "r²SCAN-D4": 94.6, "LC-ωPBE-D3(BJ)": 100.9, "ωB97M-V in C-PCM": 116.3}], "agreement": {"margin": 4.0, "all methods": {"on_each_member's_sign": {"agree": 5, "disagree": 0}, "on_each_pair's_order": {"agree": 4, "disagree": 1, "too_close_to_tell": 5}}, "PBE0-D3(BJ) against ωB97M-V": {"on_each_member's_sign": {"agree": 5, "disagree": 0}, "on_each_pair's_order": {"agree": 6, "disagree": 0, "too_close_to_tell": 4}, "mean_difference": 1.92, "mean_absolute_difference_as_percent_of_the_mean_size": 4.2, "mean_absolute_difference_in_changes_between_members_as_percent_of_their_mean_size": 46.1}, "r²SCAN-D4 against ωB97M-V": {"on_each_member's_sign": {"agree": 5, "disagree": 0}, "on_each_pair's_order": {"agree": 7, "disagree": 0, "too_close_to_tell": 3}, "mean_difference": -5.62, "mean_absolute_difference_as_percent_of_the_mean_size": 7.3, "mean_absolute_difference_in_changes_between_members_as_percent_of_their_mean_size": 54.8}, "LC-ωPBE-D3(BJ) against ωB97M-V": {"on_each_member's_sign": {"agree": 5, "disagree": 0}, "on_each_pair's_order": {"agree": 4, "disagree": 0, "too_close_to_tell": 6}, "mean_difference": 5.6, "mean_absolute_difference_as_percent_of_the_mean_size": 7.7, "mean_absolute_difference_in_changes_between_members_as_percent_of_their_mean_size": 68.9}, "ωB97M-V in C-PCM against ωB97M-V": {"on_each_member's_sign": {"agree": 5, "disagree": 0}, "on_each_pair's_order": {"agree": 8, "disagree": 0, "too_close_to_tell": 2}, "mean_difference": 5.8, "mean_absolute_difference_as_percent_of_the_mean_size": 6.3, "mean_absolute_difference_in_changes_between_members_as_percent_of_their_mean_size": 36.8}, "CCSD(T) against ωB97M-V": {"on_each_member's_sign": {"agree": 3, "disagree": 0}, "on_each_pair's_order": {"agree": 2, "disagree": 0, "too_close_to_tell": 1}, "mean_difference": 13.6, "mean_absolute_difference_as_percent_of_the_mean_size": 15.9, "mean_absolute_difference_in_changes_between_members_as_percent_of_their_mean_size": 10.2}}}]}